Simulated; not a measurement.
{"material": "amorphous Si₅₁Ca₄₉ oxide", "nominal_atomic_percent": {"Ca": 19.52, "O": 60.16, "Si": 20.32}, "how_its_cells_were_made": "The learned potential PET-MAD-S 1.6 cooled 6 melts of about 98 atoms (starting temperature 3700 to 4000 K) at 82 to 87 K/ps, with its pressure corrected to DFT's, to 45% of their starting temperature, and then to 300 K in a few ps. VASP, in r²SCAN+rVV10 without spin, then relaxed each glass's atoms and volume at 0 K. Springs kept the hot anions from pairing. So fast a quench leaves more disorder than a real glass has, and the composition may really crystallise or unmix.", "cells": 6, "density": {"method": "The volume that VASP's r²SCAN+rVV10 gave after the learned potential's quench.", "known_error": "It was 4% from the measured density (root mean square) in 45 oxide glasses and dense films.", "g_per_cm3": 2.83}, "thermal_conductivity": {"method": "Calculated by the harmonic theory of Allen and Feldman, in r²SCAN+rVV10 without spin, by our plane-wave PAW DFT code. That relaxed each cell's atoms again at its volume, to 0.003 eV/Å, and found its force constants by perturbation theory, at 500 eV and Γ. They were interpolated to 4×4×4 wavevectors, with the long-ranged forces of the Born charges. A mode's diffusivity sums its couplings to the others by the heat flux, and we gave that sum's delta function a Gaussian's standard deviation of 1.2 to 1.3 meV, which is four spacings of the lower half of the modes. The modes have Bose–Einstein statistics, and the structure is frozen at every temperature. Anharmonicity, the long free paths of sound waves, any electrons' heat and a film's interfaces are left out.", "known_error": "It usually reads low, and it failed its check on films. For about 55 bulk oxide glasses at room temperature, it gave a median 0.8 of the measured value, and 0.65 to 1.1 for eight in ten. About a quarter of those were measured as diffusivities, which we multiplied by our own heat capacities. For 19 oxide and nitride films the median was 0.8 too, but that range was 0.5 to 1.6, and it predicted the changes between one laboratory's films no better than assuming none. In–Zn and In–Ga–Zn oxides read 0.45 to 0.75, and no oxide of Hf or Zr could be checked. Other temperatures are nearly unchecked, and the cold values can be much lower still, as Si₃N₄'s was at 100 K.", "numerical_tests": "In tests on three to fourteen oxide cells each, other k-points, a higher cutoff or HSE06 moved the value at 300 K by under 2%. Twice the atoms moved Al₂O₃'s by 2%, and SiO₂'s by −1 ± 8%. VASP's force constants, with our own sum, agreed within 3% in two cells.", "cautions": ["Some of these results are doubtful; see the notes after them."], "at_300_k_w_per_m_k": 0.82, "its_standard_error_over_the_cells": 0.01, "by_cell_at_300_k_w_per_m_k": {"1": 0.863, "2": 0.822, "3": 0.805, "4": 0.778, "5": 0.835, "6": 0.817}, "thermal_diffusivity_at_300_k_mm2_per_s": 0.396, "by_temperature_w_per_m_k": {"100 K": 0.46, "150 K": 0.614, "200 K": 0.71, "250 K": 0.774, "300 K": 0.82, "400 K": 0.88, "500 K": 0.916, "600 K": 0.94}, "notes_on_the_results": {"cautions": ["In cells 1 and 4, some interpolated modes away from Γ are imaginary, and are left out."]}}, "minimum_thermal_conductivity": {"method": "Cahill and Pohl's formula, for comparison, with the speeds of sound from Voigt's averages of VASP's r²SCAN+rVV10 elastic constants. For those a learned potential proposed how the ions follow a strain.", "known_error": "For about 75 oxides and nitrides, the value at 300 K was a median 1.0 times the measured one, and 0.7 to 1.6 for eight in ten. Such cells' Young's moduli average about a fifth under the measured ones, so the speeds are probably a tenth low.", "longitudinal_and_transverse_speeds_km_per_s": [5.87, 3.12], "at_300_k_w_per_m_k": 1.0, "at_high_temperature_w_per_m_k": 1.2}, "thermodynamics": {"method": "Our harmonic sums over the same r²SCAN+rVV10 modes of our DFT code, at constant volume.", "known_error": "They weren't checked against measurements. They leave out anharmonicity, expansion, the glass transition and the configurational entropy.", "heat_capacity_j_per_g_k": {"100 K": 0.294, "150 K": 0.449, "200 K": 0.567, "250 K": 0.659, "300 K": 0.731, "400 K": 0.836, "500 K": 0.903, "600 K": 0.947}, "vibrational_entropy_at_300_k_j_per_k_and_mole_of_atoms": 17.2, "zero_point_energy_mev_per_atom": 85.1}, "vibrations": {"method": "Our sums over the same harmonic r²SCAN+rVV10 modes and Allen–Feldman diffusivities of our DFT code, with the cells pooled. A participation ratio is 1 where all atoms share a mode's energy equally.", "known_error": "They weren't checked against measurements. In four cells of various glasses, VASP's wavenumbers agreed within about 5 cm⁻¹ (root mean square). So small a cell describes the lowest band poorly, and overstates a localised mode's participation ratio.", "columns": ["per cent of the modes", "their mean diffusivity in mm²/s", "per cent of the conductivity at 300 K", "their mean participation ratio at Γ", "per cent of the infrared intensity at Γ, by the Born charges of every cell"], "by_wavenumber_per_cm": {"0 to 100": [6.4, 0.831, 19.5, 0.39, 0.8], "100 to 200": [17.1, 0.567, 34.4, 0.42, 3.9], "200 to 300": [16.8, 0.412, 22.8, 0.4, 8.6], "300 to 400": [13.6, 0.257, 10.4, 0.39, 8.8], "400 to 500": [11.6, 0.221, 6.5, 0.38, 11.1], "500 to 600": [7.7, 0.198, 3.4, 0.34, 5.5], "600 to 700": [3.3, 0.066, 0.4, 0.18, 2.3], "700 to 800": [3.5, 0.061, 0.3, 0.14, 3.9], "800 to 900": [3.3, 0.064, 0.2, 0.1, 10.4], "900 to 1000": [8.4, 0.139, 0.9, 0.18, 23.2], "1000 to 1100": [6.9, 0.222, 1.0, 0.16, 17.6], "1100 to 1200": [1.4, 0.183, 0.1, 0.06, 3.3], "1200 to 1300": [0.1, 0.049, 0.0, 0.02, 0.5]}}, "dielectric_response": {"method": "Perturbation theory in r²SCAN+rVV10 by our DFT code, on a shifted 2×2×2 mesh, with the ions' part from the harmonic modes at Γ. One soft mode can dominate that part in a cell, so these are medians over every cell.", "known_error": "These weren't themselves checked against measurements. In 356 oxide cells both constants were a median 2% above those of a method in VASP, whose static constant erred by about 25% against measured oxides. That one was 1.6 to 1.8 times too high for five of nine films with much La or Zr, and only 0.4 to 0.6 of the four highest measured constants, those of Nb₂O₅, SrTa₂O₆, LaLuO₃ and a bismuth borate.", "electronic_dielectric_constant": 2.69, "static_dielectric_constant": 8.95, "mean_born_charges_e": {"Ca": 2.35, "O": -1.79, "Si": 3.03}}, "run_times": ["r²SCAN+rVV10 relaxation, perturbation theory with a field and Allen–Feldman sums in our DFT code, 6 runs (98 to 100 atoms): 392 to 503 s each on 16 vCPUs (AMD EPYC)."]}